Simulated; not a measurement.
{"what": "Modifying a surface, as before an etch: added HBr, on bare Si(100), with buckled dimers (p(2×2))", "coverage": "8 HBr molecules in the cell, which is 6.8 per nm², or 1 for each (1×1) cell of the unreconstructed face", "series": "The coverage changes, through 1, 2, 4, 6 and 8 in the cell.", "method": "Plane-wave PAW DFT in our DFT code, with a smooth cutoff centred on 570 eV, a Γ-centred 3×3 mesh, a dipole correction, and Gaussian smearing of 0.02 eV, extrapolated to zero. Slabs and gases were relaxed in r²SCAN+rVV10. RPBE, rev-vdW-DF2 and HSE06 are single points on the r²SCAN+rVV10 structures and lattice, and of those only rev-vdW-DF2 has dispersion. The cell keeps the untreated lattice, so a modified layer can be strained. Energies have no zero-point, thermal or spin–orbit terms, and none is a barrier. Each slab's energy had a search for lower electronic states, spin-polarised ones included (a lighter one in HSE06). Each gas is the lowest of a few shapes, in each functional's own lowest spin, which needn't be the measured ground state.", "starting_surface": "H₁₆Si₅₆, over 118.2 Å². The slab was cut from the bulk crystal, with 7 atomic layers and an H-capped back. The lowest 2 layers and their H are held. The p(2×2) buckling stands in for the real face's closely related c(4×2).", "search": "Basin hopping with short anneals, on the learned potentials PET-MAD-XS and PET-MAD-S (1.6), which have no spin, tried 16,917 structures, with the added atoms on the surface, in its bonds and beneath it. From the lowest, 400 more were tried on another learned potential. The lowest structures on like materials and with other added elements were also tried here, first on a learned potential. The structure shown was missed by this coverage's own search, and made from the lowest on a material with other elements of the same groups. The surface's own atoms could move, but none was added or lost. A structure didn't count if a molecule had come off (but for a hydride that hydrogen bonds hold), if two like added atoms had bonded, if one lay among the held atoms, or if it stood over 6 Å above the starting top. DFT calculated 23 of them and relaxed 21, with PET-MAD-S choosing the optimiser's steps. The lowest in this cell needn't be the real surface's form, nor one that it can reach.", "known_errors": "This kind's check against measurements passed for structures, and missed for energies and levels. In r²SCAN+rVV10, 25 bond lengths of adatoms on metals, Si and Ge were off by a mean 1.3% (0.03 Å), and the commonest site was right in all 30 layers, though for I on Ni(100) the lowest structure was a rebuilt one, and not the measured overlayer. It overbound H, O, Cl and I on metals by a mean 12% of the bond to the free atom (0.41 eV in 14 cases, against a mark of 8%), and by 28% in the four with a halogen. On those 14, rev-vdW-DF2 erred by 12% and RPBE by 5%. They take the lowest calculated coverage, which can be below the measured one. In r²SCAN+rVV10, eight changes of a work function, ionisation energy or electron affinity were off by a mean 38% (0.51 eV, against a mark of 25%), and 11 of 12 measured signs were right. The largest error was 87% (2.6 eV), for O on diamond, where the search found a rebuilt layer that the real surface needn't have. No binding energy was checked on a semiconductor. Against nine measured enthalpies of reactions among main-group gases, the bare electronic energies were off by a mean 2% (0.16 eV) in r²SCAN+rVV10, 8% in RPBE, 5% in rev-vdW-DF2 and 2% in HSE06. Against four of tungsten's fluorides, which also lack spin–orbit coupling, r²SCAN+rVV10 overbound by a mean 7% (0.9 eV). Removal energies haven't been checked against measurements, and aren't etch rates. They can jump by several eV between coverages, with how well the hole heals. Of about 1,600 whose remaining atoms another calculation also reached, a fifth were over 10% lower with the rest in its lowest known form. RPBE's removal energies can be far below the others'. In one test each on Si, TiN and HfO₂, relaxing the slabs in RPBE at its own volume raised them by 1, 5 and 19% (up to 0.65 eV), which closed under a fifth of that difference. A second search, twice as hard and from another seed, ended over 0.05 eV a cell above or below the first in 3 of 78 plain overlayers, and in 33 of 76 rebuilt layers. Those 33 differed by a median 3% of the mean reaction energy (0.04 eV), and four by over 10%. On the same structures and one k-point, VASP differed from our DFT code by a mean 0.7% in both 173 reaction energies (0.01 eV) and 100 removal energies (0.03 eV). Lower structures can still have been missed. A rebuilt layer's shift of levels depends on the structure that its search ended in, which all the methods share. In 76 such layers a second search moved it by a mean 22% (0.24 eV) in r²SCAN+rVV10, and by up to 2 eV, with a change of sign. It moved 78 plain overlayers' shifts by a mean 4%, and seven of those by 0.05 to 0.5 eV.", "lowest_structure_in_r²SCAN+rVV10": "Back bonds broken in the cell: 6. Added atoms that lie beneath a neighbour: 0. Atoms other than H, N, O, S and halogens that lie over 1.2 Å from the starting places that they best match: 2 Si (up to 4.5 Å; 2 lifted by over 1.5 Å, and at most 2.8). Still whole: 0 of the 8 HBr. New bonds among the surface's own atoms: 2 Si–Si.", "reaction_energies_eV (negative is downhill)": [{"reaction": "HBr(g) → HBr(surface, split or whole)", "mean_from_the_starting_surface": {"r²SCAN+rVV10": -1.97, "RPBE": -1.33, "rev-vdW-DF2": -1.79, "HSE06": -1.71}, "methods_on_its_sign": "they agree", "mean_from_6_to_8_in_the_cell": {"r²SCAN+rVV10": -0.82, "RPBE": -0.07, "rev-vdW-DF2": -0.74, "HSE06": -0.43}}], "taking_off_an_atom": {"about": "The energy to take one atom of the surface into the gas, alone or with ligands from within 5 Å. PET-MAD-S ranked up to 12 unlike atoms that have enough within that reach, mostly with only their own and the nearest others, and DFT relaxed what the easiest of those left behind. That had no further search, so each value is an upper bound on its reaction's energy in this cell. A lone atom was taken from a modified site. Bonds and moves are net changes, since a like atom can drop into the hole. Only these products were tried.", "from_this_surface": [{"leaves_as": "SiH₂Br(g)", "its_unpaired_electrons_in_r²SCAN+rVV10": 1, "energy_eV": {"r²SCAN+rVV10": 3.02, "RPBE": 2.21, "rev-vdW-DF2": 3.01, "HSE06": 2.71}, "methods_on_the_sign": "they agree", "bonds_cut": {"Si–Si": 1}, "its_ligands": "It had 3 of its 3 ligands already.", "atoms_tried": 6, "largest_move_of_the_rest_Å": 0.15}, {"leaves_as": "SiBr₂(g)", "its_unpaired_electrons_in_r²SCAN+rVV10": 0, "energy_eV": {"r²SCAN+rVV10": 3.52, "RPBE": 1.94, "rev-vdW-DF2": 2.97, "HSE06": 2.9}, "methods_on_the_sign": "they agree", "bonds_cut": {"Si–H": 2, "Si–Si": 1, "Si–Br": 1}, "net_bonds_gained_by_the_rest": {"Si–Si": -1, "Si–H": 2, "Si–Br": 1}, "its_ligands": "It had 1 of its 2 ligands, and took 1 from other atoms.", "atoms_tried": 5, "largest_move_of_the_rest_Å": 2.67, "with_the_rest_in_its_lowest_known_form": {"about": "Another calculation reached a lower structure of the remaining atoms, by taking SiBr₂ off the surface with added HBr (8 in the cell), in another structure of that surface. Getting there from this one may take several hops, which weren't calculated.", "energy_eV": {"r²SCAN+rVV10": 2.03, "RPBE": 0.51, "rev-vdW-DF2": 1.73, "HSE06": 1.25}}}, {"leaves_as": "SiBr₄(g)", "its_unpaired_electrons_in_r²SCAN+rVV10": 0, "energy_eV": {"r²SCAN+rVV10": 3.96, "RPBE": 1.96, "rev-vdW-DF2": 3.86, "HSE06": 3.1}, "methods_on_the_sign": "they agree", "bonds_cut": {"Si–H": 2, "Si–Si": 1, "Si–Br": 3}, "net_bonds_gained_by_the_rest": {"Si–H": 2}, "its_ligands": "It had 1 of its 4 ligands, and took 3 from other atoms.", "atoms_tried": 4, "largest_move_of_the_rest_Å": 3.91, "with_the_rest_in_its_lowest_known_form": {"about": "Another calculation reached a lower structure of the remaining atoms, by taking SiBr₄ off the surface with added HBr (8 in the cell), in another structure of that surface. Getting there from this one may take several hops, which weren't calculated.", "energy_eV": {"r²SCAN+rVV10": 2.87, "RPBE": 1.16, "rev-vdW-DF2": 2.91, "HSE06": 2.01}}}], "from_the_starting_surface": [{"leaves_as": "Si(g)", "its_unpaired_electrons_in_r²SCAN+rVV10": 2, "energy_eV": {"r²SCAN+rVV10": 6.2, "RPBE": 5.56, "rev-vdW-DF2": 5.83, "HSE06": 6.2}, "methods_on_the_sign": "they agree", "bonds_cut": {"Si–Si": 3}, "atoms_tried": 4, "largest_move_of_the_rest_Å": 0.83}]}, "the_modified_layer": {"about": "All in r²SCAN+rVV10, as means over each group. For the surface's own atoms, two numbers are the values before and after the modification. Bonds are judged by distance. A back bond joins two of the starting surface's atoms, other than H and terminal groups, and counts as broken once it's 25% longer or another atom has gone into it. ICOHP (more negative for a stronger covalent bond, and not a bond energy) and the bond order ICOBI come from our DFT code's own, still provisional projection, and compare only between bonds of the same elements. Bader's charges are left out where their basins are in doubt. Löwdin's depend on the projection, and show only trends.", "added_atoms": [{"atoms": "8 Br, bonded to 1 Si", "height_over_those_Å": 1.5, "Bader_charge_e": -0.68, "Löwdin_charge_e": -0.16, "Br–Si": {"length_Å": 2.231, "ICOHP_eV": -6.31, "ICOBI": 0.92}}, {"atoms": "8 H, bonded to 1 Si", "height_over_those_Å": 0.62, "Bader_charge_e": -0.66, "Löwdin_charge_e": -0.06, "H–Si": {"length_Å": 1.474, "ICOHP_eV": -6.14, "ICOBI": 0.92}}], "lowest_and_highest_added_atom_over_the_starting_top_Å": [-0.65, 3.25], "mean_distance_to_the_nearest_like_added_atom_Å": {"H": 2.05, "Br": 3.72}, "the_surface's_atoms": [{"atoms": "2 Si, bonded to 1 Br of the added atoms", "rise_Å": 0.45, "Bader_charge_e": [-0.35, 0.57], "change_of_Löwdin_charge_e": 0.06, "back_bonds_an_atom": {"before": 3.0, "kept": 3.0}, "kept_back_bonds": {"to": "Si", "length_Å": [2.334, 2.374], "ICOHP_eV": [-5.75, -5.32], "ICOBI": [1.018, 0.892]}}, {"atoms": "2 Si, bonded to 2 Br of the added atoms", "rise_Å": -0.17, "Bader_charge_e": [0.32, 1.09], "change_of_Löwdin_charge_e": 0.64, "back_bonds_an_atom": {"before": 3.0, "kept": 2.0, "broken": 1.0}, "kept_back_bonds": {"to": "Si", "length_Å": [2.385, 2.351], "ICOHP_eV": [-5.22, -5.52], "ICOBI": [0.904, 0.888]}}, {"atoms": "2 lifted Si, bonded to 1 Br and 2 H of the added atoms", "rise_Å": 2.78, "Bader_charge_e": [-0.35, 2.12], "change_of_Löwdin_charge_e": 0.32, "back_bonds_an_atom": {"before": 3.0, "kept": 0.0, "broken": 3.0, "new": {"Si": 1.0}}}, {"atoms": "4 Si, bonded to 1 H of the added atoms", "rise_Å": -0.04, "Bader_charge_e": [0.02, 0.76], "change_of_Löwdin_charge_e": 0.1, "back_bonds_an_atom": {"before": 4.0, "kept": 3.0, "broken": 1.0}, "kept_back_bonds": {"to": "Si", "length_Å": [2.384, 2.347], "ICOHP_eV": [-5.15, -5.54], "ICOBI": [0.877, 0.932]}}], "broken_back_bonds_in_the_cell": 6}, "levels_eV": {"about": "The edges are the highest filled and lowest empty levels on the mesh, from the vacuum over the top face. The whole slab's are often states of its untreated back, so the upper half's take only levels with a third or more of their weight above about the starting slab's middle, and can jump by 1 eV or more as a level crosses that share. They are a thin slab's, which may be surface states, and aren't the bulk's ionisation energy or electron affinity.", "edges": {"r²SCAN+rVV10": {"before": {"whole_slab": [-5.34, -4.99], "upper_half": [-5.34, -4.99]}, "after": {"whole_slab": [-6.04, -4.48], "upper_half": [-6.04, -4.48]}}, "HSE06": {"before": {"whole_slab": [-5.5, -4.79], "upper_half": [-5.5, -4.79]}, "after": {"whole_slab": [-6.34, -4.34], "upper_half": [-6.34, -4.34]}}}, "rise_of_the_vacuum_level_over_the_held_atoms'_potential": {"r²SCAN+rVV10": 0.4, "RPBE": 0.39, "rev-vdW-DF2": 0.42, "HSE06": 0.47}}, "other_structures": {"others_that_r²SCAN+rVV10_relaxed_to_within_0.01_to_0.2_eV_a_cell": 1, "some_with_other_sites_or_bonds (which needn't be the next lowest)": [{"r²SCAN+rVV10_energy_above_this_one_eV_a_cell": 0.31, "added_atoms": "8 Br bonded to 1 Si; 8 H bonded to 1 Si. Broken bonds of the surface's own: 4."}]}, "structure": {"about": "Relaxed in r²SCAN+rVV10, in Cartesian Å, and without its 48 deepest atoms.", "cell": [[10.872, 0.0, 0.0], [0.0, 10.872, 0.0], [0.0, 0.0, 29.0]], "added": ["Br 9.10 6.55 14.47", "Br 3.67 1.12 14.47", "H 2.78 9.17 13.89", "H 8.21 3.74 13.89", "H 6.54 5.39 13.36", "H 1.10 10.83 13.36", "Br 0.16 2.72 13.02", "Br 5.60 8.16 13.02", "Br 6.88 1.25 12.48", "Br 1.45 6.68 12.47", "Br 9.37 9.62 12.37", "Br 3.93 4.19 12.37", "H 4.85 2.09 10.63", "H 10.29 7.53 10.63", "H 0.62 8.70 10.57", "H 6.06 3.27 10.57"], "others": ["Si 7.97 5.06 13.27", "Si 2.53 10.49 13.27", "Si 8.12 0.05 11.05", "Si 2.68 5.48 11.05", "Si 8.65 4.92 11.02", "Si 3.21 10.35 11.02", "Si 10.38 3.24 10.95", "Si 4.94 8.68 10.95", "Si 4.04 1.25 9.74", "Si 9.47 6.69 9.74", "Si 9.49 1.42 9.73", "Si 4.06 6.85 9.73", "Si 1.30 4.12 9.71", "Si 6.74 9.56 9.71", "Si 6.91 4.09 9.70", "Si 1.48 9.52 9.70", "Si 2.68 2.68 8.44", "Si 8.12 8.12 8.44", "Si 5.47 5.47 8.43", "Si 0.04 0.03 8.43", "Si 5.45 0.04 8.30", "Si 0.01 5.48 8.30", "Si 8.13 2.69 8.29", "Si 2.70 8.12 8.29"]}, "run_times": ["r²SCAN+rVV10 relaxation of the starting surface in our DFT code, with other functionals' single points (72 atoms): 426 s on 16 vCPUs (AMD EPYC).", "r²SCAN+rVV10 relaxations of a gas in our DFT code, with other functionals' single points, 5 runs (1 to 5 atoms): 101 to 632 s each on 8 vCPUs (AMD EPYC, AMD EPYC 9755, Intel Xeon).", "r²SCAN+rVV10 relaxations with the treatment undone, in our DFT code (72 atoms): 180 s on 16 vCPUs (AMD EPYC 9755).", "r²SCAN+rVV10 relaxations of the surfaces that products leave behind, in our DFT code, with other functionals' single points, 2 runs (71 to 83 atoms): 1,084 to 3,799 s each on 16 vCPUs (AMD EPYC, AMD EPYC 9755).", "HSE06 single points in our DFT code, from r²SCAN+rVV10's states (71 atoms): 52 s on one H200.", "basin hopping on the learned potentials PET-MAD-XS and PET-MAD-S (1.6), 2 runs (88 atoms): 2,642 to 2,799 s each on 16 vCPUs (AMD EPYC).", "random changes to structures, with no calculation, 2 runs: 5 to 6 s each on 4 vCPUs (AMD EPYC).", "relaxations with a learned potential, and not DFT, 4 runs (88 atoms): 1 to 25 s each on one shared H100.", "r²SCAN+rVV10 relaxations of a coverage's candidates in our DFT code, with other functionals' single points, 3 runs (88 atoms): 433 to 1,127 s each on 16 vCPUs (AMD EPYC, AMD EPYC 9755).", "HSE06 single points in our DFT code, from r²SCAN+rVV10's states (88 atoms): 113 s on one H100.", "a look for atoms to remove, on the learned potential PET-MAD-S (1.6): 47 s on 16 vCPUs (AMD EPYC)."]}